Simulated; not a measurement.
{"formula": "VMo2", "space_group": "C2/m", "property": "optical response and colour of a metal", "method": {"name": "r²SCAN", "program": "dft", "known_error": "In our tests on 21 metals, its reflectance near 633 nm missed the measured one by 4 percentage points in the median, but by 19 to 28 in copper, TiN and AuAl₂, and in an earlier test by 38 in VN."}, "notes": ["The spectrum is that of independent particles, without local fields or spin–orbit coupling. The free electrons' damping isn't calculated, but taken as 0.1 eV. The transitions between bands are smeared by 0.1 eV, and their lifetimes, which would smooth peaks and dips, are left out.", "A reflectance is a flat surface's at normal incidence, and the colour is that of its mirror reflection in daylight. They and ε are means over polarisations. The film is free-standing and has that mean ε, and the sunlight is AM1.5G. The sphere is far smaller than the wavelength, and a value for a range is a mean over photon energy. The dip is the lowest clear local minimum from 390 to 750 nm, and its place is only rough.", "The lowest plasmon is taken as the first energy at which ε₁ rises through zero with an ε₂ under 2, or under 5 if that zero is sharp. The strongest peak of energy loss can lie far higher. Over 8 eV ε₁ often grazes zero, so the plasmon can be many eV wide, and another zero could have counted. Its energy hasn't been tested against measurement."], "caution": "The crystal's structure or ground state is in some doubt; see the notes after the results.", "values": {"unscreened_plasma_energy_of_free_electrons_eV": 6.69, "least_unscreened_plasma_energy_over_polarisations_eV": 6.38, "polarisation_of_plasmon_and_onset": "none, as they are those of the mean ε", "lowest_plasmon_eV": 11.15, "interband_onset_eV": null, "reflectance_percent": {"450 nm": 57, "550 nm": 59, "633 nm": 59, "650 nm": 60}, "permittivity_at_633_nm": {"ε1": -0.26, "ε2": 28}, "dip_in_reflectance": {"wavelength_nm": 390, "reflectance_percent": 54}, "interband_ε2": {"0.5 eV": 78, "0.75 eV": 51, "1 eV": 46, "1.25 eV": 41, "1.5 eV": 33, "2 eV": 27, "3 eV": 22, "5 eV": 16}, "plasmonic_quality_−ε1/ε2_at_633_nm": 0.01, "colour_CIELAB": {"L*": 81, "a*": -2, "b*": 1, "C*": 2}, "sunlight_absorbed_by_an_opaque_piece_percent": 34, "daylight_through_a_10_nm_film_percent": 14, "width_of_hyperbolic_range_eV": 0.0, "absorption_of_a_small_sphere_in_water_um2_per_um3": {"400 to 700 nm": 9.9, "700 to 1350 nm": 3.7}, "mean_interband_ε2_from_800_to_2500_nm": 47}, "structure": {"cell": {"a": 9.28, "b": 4.362, "c": 5.341, "beta": 124.88}, "sites": [["V", "4i", 0.1678, 0, 0.2546], ["Mo", "4i", 0.1666, 0, 0.7497], ["Mo", "4i", 0.4999, 0, 0.7527]], "relaxed_in": "r²SCAN", "starting_structure": "a calculated one from the Alexandria database"}, "ground_state": {"method": "r²SCAN", "program": "dft", "energy_above_hull_meV_per_atom": 8, "magnetic_order": "none"}, "notes_on_the_results": {"notes": ["The free electrons' plasma energy is 6.69 eV (6.9 along c, 6.8 perpendicular to the bc plane and 6.4 along b). The mean ε₁ first rises through zero at 1.97 eV, but with an ε₂ of 28 that is too damped to count as a plasmon. The lowest zero that is sharp, or has little loss, is the plasmon at 11.15 eV.", "Up to 8 eV, the mean ε₂ of the transitions between bands has a local peak of 27 at 4.1 eV. It is already over 1 at 0.3 eV, the lowest energy that is looked at, so no onset is given. A clear window, in which it stays under 1 just above the plasmon, is looked for only where the plasmon lies under 5 eV.", "The absorption of a small sphere of it in water has no strong, clear peak between 0.5 and 5 eV, but rises to 24 μm² per μm³ by 5 eV. The sphere's plasmon needs ε₁ near −3.5 and a small ε₂.", "From 3.68 eV to 3.86 eV, ε₁ is negative for one polarisation and positive for another, and that is the widest of several such stretches. But to count as hyperbolic it has to be larger in size than ε₂ in both, and no such range is 0.05 eV wide. Within that stretch it comes nearest at 3.76 eV, where ε is −1.1 + 26i along b and 1.2 + 27i at 13° from c.", "The remaining notes are on the crystal's structure and ground state.", "The crystal lies 8 meV per atom above another structure of this formula, one from Alexandria in space group I4/mmm."]}, "run_times": {"this_property": ["r²SCAN single point with independent-particle optics (6 atoms, 640 k-points, 320-point k-mesh for the optics, 101 bands, k·p interpolation between the k-points): 3.0 min on 4 vCPUs (Intel Xeon)."]}}